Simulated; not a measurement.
{"formula": "Ti3Mn2Cu", "space_group": "P4/mmm", "property": "magnetocrystalline anisotropy and orbital moments", "method": {"name": "r²SCAN with spin–orbit coupling, in the projected form, by second variation, summed by tetrahedra", "program": "dft", "known_error": "On 20 ferromagnetic metals in our tests, given their measured structures and orders, it had the measured easy direction for 16 and the anisotropy constant within a factor of two for 10, but another order can reverse its sign. r²SCAN has no unique form for spins that can tilt. On 60 random magnets with small cells, in the DFT code but with smearing, older PAW data and coarser k-meshes, the spin–orbit part in its multicollinear form, which we trust less, differed from the projected form's by a median of 21%, and had the other sign for 6. In the projected form, second variation came within 10% of self-consistent runs for 56 of the 58 of those that had both."}, "notes": ["The anisotropy is for 0 K, and includes the dipolar energy. We haven't tested the orbital moments against measurements.", "An element's sites are numbered as they come in the structure.", "The remaining notes are on the crystal's structure and ground state.", "r²SCAN can give a metal moments that are too large, or that the real one lacks, and can choose the wrong order."], "structure": {"cell": {"a": 3.037, "c": 9.39}, "sites": [["Ti", "1a", 0, 0, 0], ["Ti", "2g", 0, 0, 0.3312], ["Mn", "2h", 0.5, 0.5, 0.1648], ["Cu", "1d", 0.5, 0.5, 0.5]], "relaxed_in": "r²SCAN", "starting_structure": "a calculated one from the Open Quantum Materials Database"}, "values": {"anisotropy_constant_MJ_per_m3": -0.11, "anisotropy_energy_meV_per_magnetic_atom": -0.031, "easy_plane_at_right_angles_to": "c", "direction_is_clear_of_the_k_point_error": true, "field_that_turns_it_out_of_the_plane_T": 1.2, "spin_magnetisation_T": 0.25, "orbital_moments_μB": {"spins along c": {"Ti1": -0.013, "Ti2": -0.006, "Mn": 0.006}, "spins along a": {"Ti1": -0.012, "Ti2": -0.006, "Mn": 0.009}}}, "ground_state": {"method": "r²SCAN", "program": "dft", "energy_above_hull_meV_per_atom": 21, "magnetic_order": "ferrimagnetic"}, "notes_on_the_results": {"notes": ["Spin–orbit coupling is added to the collinear state by second variation. In r²SCAN the spin moments within atomic spheres are Ti1 −1.03, Ti2 −0.75, Mn 2.70, Cu −0.06 μB. The magnetic atoms are taken to be those of Mn.", "The spins lie in the plane at right angles to c. Along c they cost 0.0308 meV per magnetic atom more, so K = −0.114 MJ/m³, to within about 0.008 from the k-points and how they are summed.", "In meV per magnetic atom, the energy along a less that along c is made of −0.0003 from spin–orbit coupling in second variation with smearing, +0.0041 from removing the smearing and −0.0346 from the dipolar fields between the atoms (without a sample's shape). Half the change in each element's spin–orbit energy is Ti +0.0005, Mn −0.0034, Cu +0.0022. That splits what two elements cause together equally between them, and would add up to the first part if second order were exact. The shares leave out what removing the smearing adds, so they are at best a rough guide to which element causes the anisotropy.", "Orbital moments are means over a site's atoms, projected on orthogonalised (Löwdin) atomic orbitals, in second variation, and positive where parallel to the atom's spin.", "As a magnet it has no easy axis, and so no magnetic hardness.", "The dipolar part is summed over the spin density of the run without spin–orbit coupling. It leaves out each atom's field on itself, taking an atom to be all the points that lie nearest to it. With touching spheres as the atoms, it would be −0.0348 meV per magnetic atom, in place of −0.0346.", "In its projected form, r²SCAN sees the spin density only along the direction that is being tested, so a tilt of the spins away from that direction has no exchange field.", "By the DFT code's own check, second variation's spin–orbit part may be off even in sign, through terms of higher order in the coupling or too coarse a k-mesh.", "The finest k-mesh has 3,456 points. The directions' energies are summed on it by tetrahedra, which have no smearing but converge more slowly with the k-mesh. The density, the spin and orbital moments and the elements' shares have a Gaussian smearing of 0.1 eV. The PAW data and the cutoff, of 528 eV, are the defaults of the DFT code."]}, "run_times": {"this_property": ["r²SCAN single point (6 atoms, 432 k-points, spin-polarised): 26 s on 4 vCPUs (Intel Xeon).", "NumPy and SciPy, dipolar sum over the spin density: 5 s on 4 vCPUs (Intel Xeon).", "r²SCAN single point with force-theorem magnetic anisotropy, continued from the converged state (6 atoms, 432 k-points, 3,456-point k-mesh for the non-self-consistent bands, spin-polarised): 3.0 min on 4 vCPUs (Intel Xeon).", "Together these used 14 vCPU-minutes."]}}